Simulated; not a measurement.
{"formula": "C8H14CuN4O6", "space_group": "P2_1", "property": "Bader charges", "method": {"name": "r²SCAN+rVV10, with Bader's analysis of the density", "program": "our DFT code", "known_error": "In our tests on over 100 crystals, our DFT code's and VASP's mean charges of an element differed by 0.01 e in the median, and by about 0.3 e at most, in perchlorates, where our DFT code's match a calculation with all the electrons."}, "notes": ["Sites are numbered by element in the order of the structure's list, and are given only where an element's atoms differ by 0.05 e or more.", "A Bader charge is not an oxidation state: in a salt it's usually smaller, and in an alloy it also counts how the atoms share the space.", "Our own script averages the atoms' charges, and gives any maximum of the density on a bond between two like atoms of a non-metal or metalloid to those atoms.", "The remaining notes are on the crystal's structure and ground state.", "r²SCAN binds monovalent Cu in oxides too weakly against divalent Cu and the metal, by about 0.1 eV for each Cu atom in our test against measurement. So it makes Cu₂O unstable against CuO and Cu, though the real one is stable.", "Without a U, the gap in r²SCAN+rVV10 of a compound with moments on an open d shell can be several times too narrow.", "r²SCAN+rVV10 can choose the wrong magnetic order, or give one to a crystal that really has none."], "caution": "The crystal's structure or ground state is in some doubt; see the notes after the results.", "structure": {"cell": {"a": 4.94, "b": 18.733, "c": 6.021, "beta": 98.44}, "sites": [["Cu", "2a", 0.1844, 0.0039, 0.2435], ["C", "2a", 0.0317, 0.872, 0.0622], ["C", "2a", 0.079, 0.6184, 0.1214], ["C", "2a", 0.0669, 0.1276, 0.4948], ["C", "2a", 0.1532, 0.1351, 0.7492], ["C", "2a", 0.2013, 0.9056, 0.8975], ["C", "2a", 0.3146, 0.1424, 0.3761], ["C", "2a", 0.3368, 0.8516, 0.7636], ["C", "2a", 0.4862, 0.8866, 0.5899], ["O", "2a", 0.0237, 0.4146, 0.7818], ["O", "2a", 0.0559, 0.3104, 0.9597], ["O", "2a", 0.1629, 0.5559, 0.1126], ["O", "2a", 0.3872, 0.0926, 0.2498], ["O", "2a", 0.4379, 0.1997, 0.4035], ["O", "2a", 0.4808, 0.9525, 0.5593], ["N", "2a", 0.0489, 0.5563, 0.5701], ["N", "2a", 0.1851, 0.6725, 0.0188], ["N", "2a", 0.3773, 0.3422, 0.526], ["N", "2a", 0.39, 0.9573, 0.0236], ["H", "2a", 0.0867, 0.6685, 0.5599], ["H", "2a", 0.0905, 0.5297, 0.4307], ["H", "2a", 0.1098, 0.7231, 1.0225], ["H", "2a", 0.0548, 0.9374, 0.7835], ["H", "2a", 0.2359, 0.5628, 0.6661], ["H", "2a", 0.1814, 0.8154, 0.6782], ["H", "2a", 0.2306, 0.1891, 0.7836], ["H", "2a", 0.2487, 0.363, 0.627], ["H", "2a", 0.34, 0.6623, 0.9299], ["H", "2a", 0.3184, 0.0974, 0.8045], ["H", "2a", 0.3763, 0.2888, 0.4933], ["H", "2a", 0.4708, 0.9905, 0.9159], ["H", "2a", 0.4458, 0.4319, 0.8877], ["H", "2a", 0.4819, 0.8183, 0.8731]], "relaxed_in": "r²SCAN+rVV10", "starting_structure": "a measured one from the Crystallography Open Database"}, "values": {"mean_charges_e": {"Cu": 1.17, "C": 0.89, "O": -1.26, "N": -1.24, "H": 0.3}, "charges_of_unlike_sites_e": {"C1": 1.71, "C2": 1.53, "C3": 0.32, "C4": -0.01, "C5": 0.34, "C6": 1.72, "C7": -0.02, "C8": 1.54, "N1": -1.14, "N2": -1.33, "N3": -1.37, "N4": -1.12, "H1": 0.09, "H2": 0.45, "H3": 0.51, "H4": 0.07, "H5": 0.46, "H6": 0.07, "H7": 0.07, "H8": 0.5, "H9": 0.47, "H10": 0.06, "H11": 0.51, "H12": 0.46, "H13": 0.43, "H14": 0.08}, "mean_basin_volumes_Å3": {"Cu": 10.1, "C": 6.2, "O": 16.0, "N": 14.5, "H": 4.2}}, "ground_state": {"method": "r²SCAN+rVV10", "program": "our DFT code", "energy_above_hull_meV_per_atom": 117, "magnetic_order": "ferromagnetic", "kind_of_order_is_decided_in_this_method": false}, "notes_on_the_results": {"notes": ["The remaining notes are on the crystal's structure and ground state.", "Its volume ends 5% smaller than in the measured structure from which it began. The calculation leaves out thermal and zero-point expansion.", "The magnetic order is undecided, since the lowest states are too close to rank with confidence."]}, "run_times": {"this_property": ["Our DFT code, r²SCAN+rVV10 single point with Bader charges (66 atoms, 84 k-points, spin-polarised): 2.8 min on 16 vCPUs (AMD EPYC)."]}}